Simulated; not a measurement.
{"formula": "KMgCl3", "space_group": "Pm-3m", "property": "Bader charges", "method": {"name": "r²SCAN, with Bader's analysis of the density", "program": "our DFT code", "known_error": "In our tests on over 100 crystals, our DFT code's and VASP's mean charges of an element differed by 0.01 e in the median, and by about 0.3 e at most, in perchlorates, where our DFT code's match a calculation with all the electrons."}, "notes": ["A Bader charge is not an oxidation state: in a salt it's usually smaller, and in an alloy it also counts how the atoms share the space.", "Our own script averages the atoms' charges, and gives any maximum of the density on a bond between two like atoms of a non-metal or metalloid to those atoms.", "The remaining notes are on the crystal's structure and ground state.", "The gap of a halide in r²SCAN is typically 25 to 35% too narrow, by our tests."], "caution": "The crystal's structure or ground state is in some doubt; see the notes after the results.", "structure": {"cell": {"a": 4.967}, "sites": [["K", "1a", 0, 0, 0], ["Mg", "1b", 0.5, 0.5, 0.5], ["Cl", "3c", 0, 0.5, 0.5]], "relaxed_in": "r²SCAN", "starting_structure": "a calculated one from the Materials Cloud three-dimensional crystals database, as copied in the data set Massive Atomic Diversity"}, "values": {"mean_charges_e": {"K": 0.9, "Mg": 1.75, "Cl": -0.88}, "mean_basin_volumes_Å3": {"K": 22.4, "Mg": 5.4, "Cl": 31.6}}, "ground_state": {"method": "r²SCAN", "program": "our DFT code", "energy_above_hull_meV_per_atom": 21, "magnetic_order": "none"}, "notes_on_the_results": {"notes": ["The remaining notes are on the crystal's structure and ground state.", "The crystal lies 21 meV per atom above another structure of this formula, one from Alexandria in space group Pnma."]}, "run_times": {"this_property": ["Our DFT code, r²SCAN single point with Bader charges (5 atoms, 500 k-points): 5 s on 4 vCPUs (AMD EPYC)."]}}